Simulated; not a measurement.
{"formula": "MgPd5P", "space_group": "P4/mmm", "property": "dilute substitutional solute", "of": {"solute": "Cu"}, "method": {"name": "r²SCAN supercell, relaxed in a fixed cell and corrected for its strain", "program": "dft", "known_error": "In pure non-magnetic metals, plain r²SCAN missed 22 measured heats of solution by 0.13 eV on average and up to 0.5, 32 changes of volume by 0.6 Å³ and up to 3.8, with transition metals' the worst, and 18 bindings with a vacancy by 0.07 eV and up to 0.2, and all three heats at saturation were 0.3 to 0.7 eV too high; no compound was checked."}, "notes": ["One atom of Cu took the place of one of Pd or Mg or P in a supercell of 56 atoms that repeats every 10.4 Å, and the atoms were relaxed in the fixed cell. Each of four unlike sites was calculated.", "An element's sites are numbered in the order in which the structure lists them."], "structure": {"cell": {"a": 3.907, "c": 6.91}, "sites": [["Mg", "1a", 0, 0, 0], ["Pd", "1c", 0.5, 0.5, 0], ["Pd", "4i", 0, 0.5, 0.2962], ["P", "1d", 0.5, 0.5, 0.5]], "relaxed_in": "r²SCAN", "starting_structure": "a calculated one from the Materials Project"}, "values": {"replaces": "Pd", "site": ["Pd", "4i", 0, 0.5, 0.2962], "heat_of_solution_from_its_element_eV": -0.12, "chemical_potential_of_the_replaced_atom_for_that_heat_from_its_element_eV": -0.49, "heat_of_solution_at_saturation_eV": -0.12, "change_of_volume_Å3_per_solute_atom": -2.9}, "ground_state": {"method": "r²SCAN", "program": "dft", "energy_above_hull_meV_per_atom": 0, "magnetic_order": "none"}, "notes_on_the_results": {"notes": ["Its heat of solution on Pd2 is −0.12 eV, counted from fcc Cu (space group Fm-3m), so dissolving it gives off heat. That is for the growth of the host that favours the solute most, with a chemical potential, counted from the element at 0 K, of −0.49 eV for Pd, in equilibrium with solid Mg₂Pd₅P₂ (structure by analogy). The heat would be 0.01 eV on Pd1, 0.02 eV on Mg and 1.01 eV on P, in the growth that favours each. So those differences needn't be site preferences. The Cu prefers the site of Pd2 to that of Mg by 1.18 eV where the host is grown poorest in Pd, the site of Mg to that of Pd2 by 0.25 eV where it is poorest in Mg, and the site of Mg to that of Pd2 by 0.02 eV where it is poorest in P. None of the compounds of Cu that were calculated would form first in that growth, so the heat at saturation is the same. With little or no cost even then, it may dissolve far beyond the dilute limit, or form a compound that isn't listed.", "With the Cu on Pd2, relaxing moves the nearest atoms: 2 P by 0.03 Å outwards; 7 Pd by 0.07 Å inwards on average; 2 Mg by 0.05 Å outwards. The Cu ends 0.05 Å off the site, and as nearest neighbours has 2 P at 2.47 Å, 7 Pd at 2.69 to 2.77 Å and 2 Mg at 2.85 Å. By the cell's stress and the host's bulk modulus, each atom of Cu would shrink the crystal by 2.9 Å³, or 19% of a mean atom's volume. The Cu has next to no moment.", "On Pd1 the Cu would change the volume by −2.6 Å³, and has 8 Pd at 2.78 Å and 4 Mg at 2.79 Å. On Mg it would change the volume by −3.3 Å³, and has 12 Pd at 2.74 to 2.79 Å. On P it would change the volume by +3.7 Å³, and has 8 Pd at 2.47 Å.", "No site between the atoms was calculated. Each cell was relaxed again after the Cu had been pushed 0.3 Å off its place, so that no symmetry could hold it. That gained no more than 0.02 eV. A lower form may still have been missed. Zero-point motion and the entropy of vibrations are left out."]}, "run_times": {"this_property": ["Choice of a supercell: 2 s on 16 vCPUs (AMD EPYC).", "r²SCAN single point, 3 runs (7 atoms, 1,536 k-points): 18 to 22 s each on 4 vCPUs (AMD EPYC), summing to 58 s.", "r²SCAN single point, 8 runs (56 atoms): from 23 s (16 k-points, spin-polarised) to 2.2 min (192 k-points) on 16 vCPUs (AMD EPYC), summing to 6.7 min.", "r²SCAN relaxation in a fixed cell, 12 runs (56 atoms, 16 k-points): from 13 s (4 steps) to 58 s (5 steps) on 16 vCPUs (AMD EPYC), summing to 6.3 min.", "Together these used 3.5 vCPU-hours.", "Its runs, timed or not, include those on the perfect crystal, but not any shared ones behind its elements' energies and its competing phases."]}}